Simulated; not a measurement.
{"formula": "CaO", "space_group": "Fm-3m", "property": "the thermal expansion, the Grüneisen parameter, and the volume and bulk modulus when warm", "method": {"name": "quasi-harmonic phonons, starting from the crystal as relaxed in r²SCAN", "program": "The DFT code; the learned potential PET-OMAD; the learned potential PET-MAD; the learned potential PET-OMat", "settings": {"functional": "r2SCAN", "axes": false}, "run_in": "r²SCAN", "by_quantity": ["bulk modulus: r²SCAN, Reuss's bound at 300 K", "Grüneisen parameter, linear thermal expansion: r²SCAN, quasi-harmonic to first order, at 300 K", "heat capacity: r²SCAN, quasi-harmonic to first order, at constant pressure, with the electrons' part, if any, at 300 K", "mean linear thermal expansion: r²SCAN, quasi-harmonic to first order"], "in_general": "Phonons at a few wavevectors are calculated with the crystal pulled and pushed, after relaxing it in the chosen functional. Grüneisen's relation gives the expansion, at the volume of 0 K. Further anharmonicity and magnetic disorder are left out. For 50 simple crystals at 300 K, PBEsol and r²SCAN were typically 5–10% off measurement, and one time in ten a quarter off (Adachi, 2009; Corruccini and Gniewek, 1961; others). The DFT code gives the forces and stresses. Our own scripts take the compliance and the phonons by finite differences, and sum over the modes. Learned potentials, on structures that they relaxed, usually guide the choice of wavevectors and swelling.", "caveats": ["Learned potentials only chose its wavevectors and screened its stability.", "Here the full approximation takes each frequency as a straight line in the strain. In our test on seven cubic crystals, a fifth to a third of its rise over the first-order value came from that simplification.", "This first-order formula was chosen here over the full quasi-harmonic one because it matched measured expansions better, and this crystal may have been among those compared."]}, "caution": "Some of these results are doubtful; see the notes after them.", "values": {"mean_linear_thermal_expansion_at_300_K_by_r²SCAN_in_10⁻⁶/K": 11.6, "mean_linear_thermal_expansion_from_300_to_1000_K_by_r²SCAN_in_10⁻⁶/K": 12.9, "mean_Grüneisen_parameter_at_300_K_by_r²SCAN": 1.57, "thermal_pressure_coefficient_at_300_K_by_r²SCAN_in_MPa/K": 3.94, "Reuss_bulk_modulus_at_300_K_by_r²SCAN_in_GPa": "111.1 (and 117.0 at 0 K without vibrations)", "heat_capacity_at_constant_pressure_at_300_K_by_r²SCAN_in_J/(K·mol_of_atoms)": 21.4, "volume_at_300_K_with_vibrations_by_r²SCAN_in_Å³_per_atom": "13.98 (and 13.78 without them)", "mean_linear_thermal_expansion_at_300_K_in_the_full_quasi-harmonic_approximation_by_r²SCAN_in_10⁻⁶/K": 12.2, "share_of_the_positive_part_of_the_expansion_at_300_K_that_modes_with_a_negative_Grüneisen_parameter_cancel_by_r²SCAN_in_%": 0}, "structure": {"cell": {"a": 4.795}, "sites": [["Ca", "4a", 0, 0, 0], ["O", "4b", 0.5, 0.5, 0.5]], "relaxed_in": "r²SCAN", "starting_structure": "a measured one from the Crystallography Open Database"}, "notes_on_the_results": {"notes": ["Thermal expansion, quasi-harmonic to first order, in the DFT code with r²SCAN. The phonons are frozen waves at 5 special wavevectors, in supercells of up to 8 atoms, with the crystal pulled and pushed by up to 0.8%. The wavevectors were chosen by the learned potentials PET-OMAD and PET-MAD, which give 12.2 and 12.5 × 10⁻⁶/K for the mean coefficient, on structures that the potentials relaxed and DFT didn't. In our tests such a set typically missed a denser one's mean coefficient by 1%, and one time in ten by 4%.", "At 300 K the mean linear coefficient is 11.6 × 10⁻⁶/K. The mean coefficient is 4.4 at 100 K, 9.6 at 200 K, 12.4 at 400 K, 12.8 at 500 K, 13.2 at 700 K, 13.4 at 1000 K and 13.5 at 1300 K, and averages 12.9 from 300 to 1000 K. The modes and the stiffness are kept as at 0 K, so a real crystal's coefficient usually rises further when hot.", "At 300 K the coefficient is the mean Grüneisen parameter, 1.57, times the heat capacity, 2.51 J/(K cm³), over three times the bulk modulus, 113.5 GPa by Reuss's bound, all at the volume that zero-point motion gives at 0 K. The first two multiply to the thermal pressure coefficient, by which the pressure rises at fixed volume: 3.94 MPa/K. The full quasi-harmonic approximation, which lets the crystal soften as it swells, gives 12.2 × 10⁻⁶/K, and in insulators tends to overshoot. Here the full approximation takes each frequency as a straight line in the strain. In our test on seven cubic crystals, a fifth to a third of its rise over the first-order value came from that simplification.", "The lowest third of the modes, at 192 cm⁻¹ on average and with 91% of their kinetic energy on Ca, have a Grüneisen parameter of 1.44, and add 3.9 × 10⁻⁶/K to the mean coefficient. For the middle third (49% on O, and so perhaps on both sides of a gap in the spectrum) those are 1.93 and 4.8, and for the highest (393 cm⁻¹, 92% on O) 1.31 and 2.9. In our test, a finer set of wavevectors typically moved such a parameter by under 0.1, but by up to 0.4, and a frequency by up to 6%. No mode at these wavevectors has a negative Grüneisen parameter.", "Zero-point motion changes the static crystal's volume by +0.83%, and warming to 300 K by a further +0.59%, which makes 13.98 Å³ per atom. That takes the bulk modulus from the static crystal's 117.0 GPa to 111.1. The heat capacity at 300 K is 21.0 J/(K·mol of atoms) at constant volume, and 21.4 at constant pressure.", "The calculated modes' frequencies follow, in cm⁻¹ at the volume of 0 K, with each one's Grüneisen parameter under an even pressure in brackets. At q = (1/4, 1/4, 1/4), which stands for 12.5% of the zone: 2 × 130 (1.96), 232 (1.01), 2 × 294 (2.27), 536 (1.07). At q = (1/2, 0, 0), which stands for 12.5% of the zone: 2 × 147 (0.11), 233 (2.42), 2 × 293 (2.51), 493 (0.87). At q = (3/4, 1/4, 1/4), which stands for 37.5% of the zone: 193 (1.26), 226 (1.76), 305 (2.10), 307 (1.79), 334 (1.24), 433 (1.02). At q = (1/2, 1/2, 0), which stands for 25.0% of the zone: 176 (2.46), 223 (0.80), 295 (1.49), 309 (1.86), 321 (2.00), 471 (1.00). At W, which stands for 12.5% of the zone: 240 (1.51), 2 × 265 (1.66), 2 × 349 (1.21), 361 (1.51). Here q is in the reciprocal axes of the conventional cell.", "In DFT the crystal is stable at the wavevectors that were calculated, near the volume that zero-point motion gives it, and hasn't been tested elsewhere. It is stable throughout the zone in the learned potentials PET-OMAD, PET-MAD and PET-OMat, on structures that the potentials relaxed and DFT didn't. Left out are defects, melting and other changes of phase, and any anharmonicity beyond the modes' shift with strain."], "on_the_method": {"caveats": ["The wavevectors were chosen by the learned potentials PET-OMAD and PET-MAD, which give 12.2 and 12.5 × 10⁻⁶/K for the mean coefficient, on structures that the potentials relaxed and DFT didn't. In our tests such a set typically missed a denser one's mean coefficient by 1%, and one time in ten by 4%.", "For the middle third (49% on O, and so perhaps on both sides of a gap in the spectrum) those are 1.93 and 4.8, and for the highest (393 cm⁻¹, 92% on O) 1.31 and 2.9. In our test, a finer set of wavevectors typically moved such a parameter by under 0.1, but by up to 0.4, and a frequency by up to 6%."]}}, "run_times": {"this_calculation": ["The learned potential PET-OMAD, relaxation, and quasi-harmonic phonons in supercells (2-atom unit cell): 26 s on 4 vCPUs (AMD EPYC).", "The learned potential PET-MAD, relaxation, and quasi-harmonic phonons in supercells (2-atom unit cell): 35 s on 4 vCPUs (AMD EPYC).", "The learned potential PET-OMat, relaxation, and quasi-harmonic phonons in supercells (2-atom unit cell): 29 s on 4 vCPUs (AMD EPYC).", "r²SCAN single point, 18 runs: from 1 s (2 atoms, 9×9×9 k-mesh) to 29 s (8 atoms, 84 k-points) on 4 vCPUs (Intel Xeon), summing to 2.5 min.", "Together these used 16 vCPU-minutes."]}}